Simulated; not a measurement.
{"formula": "ScVN2", "space_group": "R-3m", "property": "magnetic ground state among collinear orders", "method": {"name": "r²SCAN", "program": "dft", "known_error": "On metals of V to Ni other than oxides and halides in our tests, it told rightly whether a magnet has a net moment or is an antiferromagnet in 82 of 96, made strong magnets' net moments 14% too large on average, and gave moments to 13 of 22 that have no magnetic order. Its competing phases and elements may have used any of our builds. Put on one zero, their energies agreed within 0.13 meV per atom in nine of ten, but about one magnetic run in fifty ended in another state."}, "notes": ["The moments are spins alone, and a site's is that within a sphere whose radius is about 0.4 of its atom's shortest bond.", "Plain r²SCAN's moments in the antiferromagnetic metals that we tested were about right where the measured ones are large, but 1 to 2 μB too high where those are about 2 μB or less. Plain r²SCAN also gives moments, small or large, to many metals that have no magnetic order."], "caution": "Some of these results are doubtful; see the notes after them.", "values": {"magnetic_order": "antiferromagnetic", "kind_of_order_is_decided_in_this_method": true, "net_moment_μB_per_formula_unit": 0.0, "site_moments_μB": {"V": [1.18, -1.18]}, "list_of_orders": [{"order": "the ground state's order (spins opposed in 2/3 of the V–V pairs at 3.04 Å and 1/3 at 5.26 Å)", "energy_meV_per_magnetic_atom": -112}, {"order": "spins opposed in 2/3 of the V–V pairs at 3.04 Å and 7/12 at 5.26 Å", "energy_meV_per_magnetic_atom": -110}, {"order": "spins opposed in 2/3 of the V–V pairs at 3.04 Å and half at 5.26 Å", "energy_meV_per_magnetic_atom": -110}, {"order": "spins opposed in 2/3 of the V–V pairs at 3.04 Å and 5/12 at 5.26 Å", "energy_meV_per_magnetic_atom": -110}, {"order": "parallel spins", "energy_meV_per_magnetic_atom": 0}]}, "structure": {"cell": {"a": 3.046, "c": 14.939}, "sites": [["Sc", "3a", 0, 0, 0], ["V", "3b", 0, 0, 0.5], ["N", "6c", 0, 0, 0.2454]], "relaxed_in": "r²SCAN", "starting_structure": "a calculated one from the Alexandria database"}, "ground_state": {"method": "r²SCAN", "program": "dft", "energy_above_hull_meV_per_atom": 53}, "notes_on_the_results": {"notes": ["By their coarse meshes of k-points, the list's energies can be several meV off.", "Spins are opposed in 2/3 of the V–V pairs at 3.05 Å. The spins form (110) layers 1.5 Å apart, two up and two down.", "This is the lowest state found from 14 collinear starts. The list's distances and energies, per V, are from rougher runs with fewer k-points, on the structure to which parallel spins first relaxed. With the two compared states relaxed and with the full k-points, this state lies 111 meV per V below parallel spins. The list leaves out further states, from −109 up.", "Parallel spins gain 19.6 meV per V on leaving the crystal's symmetry, under which the electrons share a degenerate level's orbitals equally. That comes from filling some of those orbitals rather than others, together with the distortion, and mostly from the filling if the atoms hardly move. The comparison of the orders allows for it.", "In its magnetic order, a distortion strains the crystal by up to 1.2% and shifts atoms by up to 0.04 Å, which is averaged out in the structure that is given. Before that averaging, V has 6 N (2 at 2.08, 2 at 2.11 and 2 at 2.16 Å)."]}}